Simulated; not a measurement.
{"formula": "AgPtTe4", "space_group": "P2/m", "property": "relaxed structure and formation energy", "method": {"name": "r²SCAN+rVV10", "program": "our DFT code"}, "notes": ["A learned potential took the relaxation's first steps, and DFT finished it. No distortion of lower symmetry was looked for, except any that an order of spins or orbitals brings, so the crystal may be unstable against one.", "The values with spin–orbit coupling rest on a further run, with no atom moved. All the others leave it out. In our tests on six compounds, our DFT code and VASP differed by 0.01 eV per atom on average in the coupling's effect on the formation energy.", "The hull is built from a list of measured and predicted phases of these elements, in the same method. Most of those were relaxed by a learned potential and then loosely by DFT, which in a few left the potential's cell as it was.", "In our tests the cohesive energies of 22 transition metals missed by 0.4 eV per atom on average, and a compound carries its elements' errors in proportion.", "The states at the Fermi level are averaged over about 0.1 eV.", "A label such as Te1 counts that element's sites, in the structure's order.", "The formation energy is relative to fcc Ag, fcc Pt and trigonal Te.", "Our list of phases has no other structure of this formula, so none was compared."], "structure": {"cell": {"a": 5.151, "b": 4.091, "c": 7.375, "beta": 88.16}, "sites": [["Ag", "1a", 0, 0, 0], ["Pt", "1f", 0, 0.5, 0.5], ["Te", "2m", 0.2813, 0, 0.6347], ["Te", "2n", 0.2642, 0.5, 0.1792]], "relaxed_in": "r²SCAN+rVV10", "before_relaxation": {"source": "a calculated one, made by putting other elements into a structure from the Materials Project or the Crystallography Open Database and relaxing it with the learned potential PET-OMat", "space_group": "P2/m", "cell": {"a": 5.173, "b": 4.154, "c": 7.587, "beta": 90.31}, "sites": [["Ag", "1a", 0, 0, 0], ["Pt", "1f", 0, 0.5, 0.5], ["Te", "2m", 0.2893, 0, 0.6318], ["Te", "2n", 0.247, 0.5, 0.1874]]}}, "values": {"formation_energy_eV_per_atom": -0.204, "energy_above_hull_meV_per_atom": 30, "cohesive_energy_eV_per_atom": 3.42, "band_gap_eV": 0.0, "states_at_fermi_level_per_eV_per_atom": 0.41, "unenhanced_sommerfeld_coefficient_mJ_per_K2_per_mol_of_atoms": 0.98, "density_g_per_cm3": 8.69, "volume_Å3_per_atom": 25.89, "magnetic_order": "none", "formation_energy_with_spin_orbit_eV_per_atom": -0.191, "band_gap_with_spin_orbit_eV": 0.0, "states_at_fermi_level_with_spin_orbit_per_eV_per_atom": 0.43, "dimensions_of_bonding": 3, "is_polar": false, "nearest_neighbours_Å": {"Pt–Te": 2.69, "Ag–Te": 2.81}, "neighbours": {"Ag": "6 Te (4 at 2.81 and 2 at 3.02 Å) [AgTe₆ octahedron, angles 79 to 101°]", "Pt": "6 Te (2 at 2.69 and 4 at 2.71 Å) [PtTe₆ octahedron, angles 82 to 98°]", "Te1": "2 Pt at 2.71 Å, 1 Te at 2.96 Å and 1 Ag at 3.02 Å", "Te2": "1 Pt at 2.69 Å and 2 Ag at 2.81 Å"}, "lowest_mixture_of_other_formulas": [{"formula": "PtTe2", "space_group": "P-3m1", "share_of_atoms": 0.5, "formation_energy_eV_per_atom": -0.427, "structure_is_from": "the Materials Project"}, {"formula": "Ag2Te", "space_group": "P2_1/c", "share_of_atoms": 0.25, "formation_energy_eV_per_atom": -0.081, "structure_is_from": "the Materials Project"}, {"formula": "Te", "share_of_atoms": 0.25}], "energy_above_that_mixture_meV_per_atom": 30}, "notes_on_the_results": {"notes": ["Through its 6 Te, Ag shares edges with 2 Ag and 4 Pt. Through its 6 Te, Pt shares edges with 4 Ag and 2 Pt.", "The relaxed crystal is itself among the listed phases, one from Alexandria.", "No lower state came from starting with parallel spins."], "on_the_method": {"known_error": "On compounds with a large volume per atom in our tests, it missed measured formation enthalpies by 0.06 eV per atom and volumes by 1.7% on average. Its competing phases and elements may have used any of our builds. Put on one zero, their energies agreed within 0.13 meV per atom in nine of ten, but about one magnetic run in fifty ended in another state."}}, "run_times": {"relaxation_and_ground_state": ["The learned potential PET-MAD, first guess at the structure, which DFT may not use (6 atoms): 18 s on 4 vCPUs (AMD EPYC).", "Our DFT code, r²SCAN+rVV10 single point, 4 runs (6 atoms): from 10 s (210 k-points, light settings) to 17 s (210 k-points, spin-polarised, light settings) on 4 vCPUs (AMD EPYC), summing to 55 s.", "Our DFT code, r²SCAN+rVV10 single point (6 atoms, 560 k-points): 7 s on 16 vCPUs (AMD EPYC).", "Our DFT code, r²SCAN+rVV10 relaxation (6 atoms, 252 k-points, 8 steps): 16 s on 16 vCPUs (AMD EPYC).", "Our DFT code, r²SCAN+rVV10 single point with band energies (6 atoms, 280 k-points, bands at 395 k-points): 14 s on 16 vCPUs (AMD EPYC).", "Our DFT code, r²SCAN+rVV10 single point with density of states (6 atoms, 120 k-points, 960-point k-mesh for the density of states): 11 s on 16 vCPUs (AMD EPYC).", "Our DFT code, r²SCAN+rVV10+SOC single point with density of states (6 atoms, 120 k-points, 960-point k-mesh for the density of states): 29 s on 16 vCPUs (AMD EPYC).", "Together these used 25 vCPU-minutes."]}}